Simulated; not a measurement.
{"formula": "Hf2Zn3Al", "space_group": "Fmmm", "property": "relaxed structure and formation energy", "method": {"name": "r²SCAN", "program": "dft", "known_error": "On alloys and other crystals with few anions or none in our tests, it missed measured formation enthalpies by 0.05 eV per atom and volumes by 1.5% on average. Its competing phases and elements may have used any of our builds. Put on one zero, their energies agreed within 0.13 meV per atom in nine of ten, but about one magnetic run in fifty ended in another state."}, "notes": ["A learned potential took the relaxation's first steps, and DFT finished it. No distortion of lower symmetry was looked for, except any that an order of spins or orbitals brings, so the crystal may be unstable against one.", "The values with spin–orbit coupling rest on a further run, with no atom moved. All the others leave it out.", "The hull is built from a list of measured and predicted phases of these elements, in the same method. Most of those were relaxed by a learned potential and then loosely by DFT, which in a few left the potential's cell as it was.", "In our tests the cohesive energies of 22 transition metals missed by 0.4 eV per atom on average, and a compound carries its elements' errors in proportion.", "The states at the Fermi level are averaged over about 0.1 eV.", "A label such as Hf1 counts that element's sites, in the structure's order.", "The formation energy is relative to hcp Hf, hcp Zn and fcc Al."], "values": {"formation_energy_eV_per_atom": -0.352, "energy_above_hull_meV_per_atom": 9, "cohesive_energy_eV_per_atom": 3.81, "band_gap_eV": 0.0, "states_at_fermi_level_per_eV_per_atom": 0.39, "unenhanced_sommerfeld_coefficient_mJ_per_K2_per_mol_of_atoms": 0.92, "density_g_per_cm3": 9.61, "volume_Å3_per_atom": 16.71, "magnetic_order": "none", "formation_energy_with_spin_orbit_eV_per_atom": -0.352, "band_gap_with_spin_orbit_eV": 0.0, "states_at_fermi_level_with_spin_orbit_per_eV_per_atom": 0.39, "dimensions_of_bonding": 3, "is_polar": false, "nearest_neighbours_Å": {"Zn–Zn": 2.46, "Zn–Al": 2.49, "Hf–Zn": 2.91, "Hf–Al": 2.94}, "neighbours": {"Hf1": "4 Al at 2.94 Å, 8 Zn at 2.94 Å and 2 Hf at 3.15 Å", "Hf2": "10 Zn (6 at 2.91 and 4 at 2.95 Å), 2 Al at 2.94 Å and 2 Hf at 3.13 and 3.17 Å", "Zn1": "2 Zn at 2.46 Å, 3 Al (1 at 2.50 and 2 at 3.15 Å) and 6 Hf (2 at 2.91 and 4 at 2.94 Å)", "Zn2": "4 Zn (2 at 2.46 and 2 at 3.15 Å), 1 Al at 2.49 Å and 6 Hf (2 at 2.91, 2 at 2.94 and 2 at 2.95 Å)", "Al": "5 Zn (2 at 2.49, 1 at 2.50 and 2 at 3.15 Å) and 6 Hf at 2.94 Å"}, "lowest_mixture_of_other_formulas": [{"formula": "HfZn2", "space_group": "Fd-3m", "share_of_atoms": 0.5, "formation_energy_eV_per_atom": -0.288, "structure_is_from": "the Materials Project"}, {"formula": "HfZnAl", "space_group": "Imma", "share_of_atoms": 0.5, "formation_energy_eV_per_atom": -0.435, "structure_is_from": "the Materials Project"}], "energy_above_that_mixture_meV_per_atom": 9}, "structure": {"cell": {"a": 6.294, "b": 8.579, "c": 14.857}, "sites": [["Hf", "8f", 0.25, 0.25, 0.25], ["Hf", "8g", 0.2484, 0, 0], ["Zn", "8i", 0, 0, 0.1655], ["Zn", "16m", 0, 0.2483, 0.0827], ["Al", "8i", 0, 0, 0.3335]], "relaxed_in": "r²SCAN", "before_relaxation": {"source": "a guess, made by putting other elements into a known structure and scaling its cell", "space_group": "Fmmm", "cell": {"a": 6.379, "b": 8.711, "c": 15.06}, "sites": [["Hf", "8f", 0.25, 0.25, 0.25], ["Hf", "8g", 0.2487, 0, 0], ["Zn", "8i", 0, 0, 0.1657], ["Zn", "16m", 0, 0.2487, 0.0827], ["Al", "8i", 0, 0, 0.3336]]}}, "notes_on_the_results": {"notes": ["Another structure of this formula, one from Alexandria in space group Pmm2, lies 4 meV per atom below the crystal, which counts as a tie, and has nearly the same volume.", "No lower state came from starting with parallel or opposed spins."]}, "run_times": {"relaxation_and_ground_state": ["The learned potential PET-MAD, first guess at the structure, which DFT may not use (12 atoms): 14 s on 4 vCPUs (AMD EPYC).", "r²SCAN single point, 9 runs (12 atoms): from 14 s (192 k-points, light settings) to 52 s (189 k-points, spin-polarised, light settings) on 4 vCPUs (Intel Xeon), summing to 3.6 min.", "r²SCAN single point, 4 runs: from 15 s (12 atoms, 504 k-points) to 40 s (24 atoms, 96 k-points, spin-polarised, light settings) on 16 vCPUs, summing to 1.7 min.", "r²SCAN relaxation, 2 runs (12 atoms): 14 s (180 k-points, 4 steps) and 21 s (504 k-points, 3 steps) on 16 vCPUs (Intel Xeon).", "r²SCAN single point with band energies (12 atoms, 240 k-points, bands at 206 k-points): 31 s on 16 vCPUs (Intel Xeon).", "r²SCAN single point with density of states (12 atoms, 96 k-points, 768-point k-mesh for the density of states): 12 s on 16 vCPUs (Intel Xeon).", "r²SCAN+SOC single point with density of states (12 atoms, 96 k-points, 768-point k-mesh for the density of states): 66 s on 16 vCPUs (Intel Xeon).", "Together these used 81 vCPU-minutes."]}}